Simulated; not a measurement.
{"formula": "C16H26Cl2N2O16", "space_group": "P-1", "property": "refractive index and optical absorption", "method": {"name": "r²SCAN+rVV10 by independent particles, moved to HSE06's gap, without excitons, local fields, phonons or spin–orbit coupling", "program": "dft", "known_error": "In our tests on three crystals of molecules or rare-gas atoms the refractive index was 6 to 9% too high, partly because their relaxed cells are denser than the measured ones."}, "notes": ["Local fields, which are strong in a molecule or a molecular ion, would lower the index most along its bonds, and can halve the birefringence, though they hardly changed a carbonate's.", "The onsets rest on HSE06's gap, which is too narrow in such crystals, and leave out excitons, which lower a real edge and so take back much of that error, or reverse it. In our two tests, that gap lay 0.3 and 0.4 eV above the measured edge of absorption.", "Coordinates of k are in the reciprocal axes of the conventional cell.", "The remaining notes are on the crystal's structure and ground state.", "In a crystal of molecules, the gap in r²SCAN+rVV10 was typically 35 to 45% narrower than by G₀W₀ in our tests."], "caution": "The crystal's structure or ground state is in some doubt; see the notes after the results.", "structure": {"cell": {"a": 7.844, "b": 8.118, "c": 10.314, "alpha": 97.02, "beta": 116.37, "gamma": 104.99}, "sites": [["C", "2i", -0.0055, 0.4216, 0.1966], ["C", "2i", 0.0424, 0.5038, 0.5828], ["C", "2i", 0.231, 0.0729, 0.3848], ["C", "2i", 0.2417, 0.9204, 0.4442], ["C", "2i", 0.2516, 0.0657, 0.2542], ["C", "2i", 0.2718, 0.784, 0.377], ["C", "2i", 0.2966, 0.6267, 0.4318], ["C", "2i", 0.2839, 0.9257, 0.1959], ["H", "2i", 0.0694, 0.4783, 0.8427], ["H", "2i", 0.0697, 0.3825, 0.605], ["H", "2i", 0.1263, 0.706, 0.8449], ["H", "2i", 0.1049, 0.4146, 0.1614], ["H", "2i", 0.1435, 0.3627, 0.397], ["H", "2i", 0.184, 0.6156, 0.6532], ["H", "2i", 0.2118, 1.0259, 0.6052], ["H", "2i", 0.2448, 0.1726, 0.2011], ["H", "2i", 0.3066, 0.9121, 0.0997], ["H", "2i", 0.3638, 0.6581, 0.5535], ["H", "2i", 0.3937, 0.5795, 0.3988], ["H", "2i", 0.4141, 0.4022, 0.7273], ["H", "2i", 0.4217, 0.427, 0.1544], ["O", "2i", 0.2085, 0.2676, 0.9627], ["O", "2i", 0.262, 1.0046, 0.8911], ["O", "2i", 0.2236, 0.2021, 0.7387], ["O", "2i", 0.2246, 0.9151, 0.5667], ["O", "2i", 0.2092, 0.1984, 0.4526], ["O", "2i", 0.2944, 0.7883, 0.2539], ["O", "2i", 0.5222, 0.2852, 0.9761], ["O", "2i", 0.4991, 0.5192, 0.7378], ["N", "2i", 0.1006, 0.4709, 0.3644], ["Cl", "2i", 0.3064, 0.189, 0.8944]], "relaxed_in": "r²SCAN+rVV10", "starting_structure": "a measured one from the Crystallography Open Database"}, "values": {"refractive_index_at_long_wavelengths": 1.68, "electronic_permittivity": 2.83, "refractive_index_at_589_nm": 1.72, "refractive_index_at_589_nm_by_polarisation": {"nearly perpendicular to the bc plane": 1.55, "at 28° from c": 1.71, "at 35° from b": 1.87}, "birefringence_at_long_wavelengths": 0.278, "birefringence_at_589_nm": 0.327, "abbe_number": 25, "onset_of_direct_absorption_at_1_per_μm_eV": 3.97, "onset_above_band_gap_eV": 0.08, "onset_of_direct_absorption_at_10_per_μm_eV": 4.29, "direct_absorption_at_589_nm_per_μm": 0, "efficiency_of_an_ideal_solar_cell_0.5_μm_thick_by_direct_absorption_percent": 0.0}, "ground_state": {"method": "r²SCAN+rVV10", "program": "dft", "energy_above_hull_meV_per_atom": 465, "magnetic_order": "none"}, "notes_on_the_results": {"notes": ["Every transition is moved up by 0.85 eV, which makes the least direct gap 3.94 eV, as in HSE06. The band gap in HSE06 is 3.89 eV, and without phonons nothing is absorbed between the two.", "The transition across r²SCAN+rVV10's least direct gap, at the zone-boundary point k = (0, 0, 0.5), is forbidden or nearly so: its Kane energy 2|p|²/m is under 0.01 eV. The first transition at that point whose mean Kane energy is 1 eV or more lies 0.37 eV higher.", "Some polarisation reaches 1 per μm at 3.94 eV, and at 5.54 eV all of them do, a spread of 1.59 eV. The first polarisation lies at 39° from a and the last at 43° from a, 79° apart. In between, the strongest absorption falls back to 0.09 per μm, at 4.22 eV.", "Up to 11 eV, the mean ε₂, smoothed by 0.1 eV, has peaks of 3.0 at 4.4 eV, 2.2 at 5.5 eV, 1.6 at 6.6 eV and 2.1 at 9.5 eV.", "The remaining notes are on the crystal's structure and ground state.", "The crystal's relaxation moved far from the starting structure."]}, "run_times": {"this_property": ["HSE06 single point with band energies (62 atoms, 12 k-points, bands at 6 k-points): 39 s on 16 vCPUs (Intel Xeon).", "r²SCAN+rVV10 single point with independent-particle optics (62 atoms, 36 k-points, 245 bands, k·p interpolation between the k-points): 33 s on 16 vCPUs (AMD EPYC).", "r²SCAN+rVV10 single point with independent-particle optics (62 atoms, 36 k-points, 1 k-point for the optics, 84 empty bands): 55 s on 16 vCPUs (Intel Xeon).", "Together these used 34 vCPU-minutes."]}}